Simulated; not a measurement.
{"formula": "TaO(AsO4)", "space_group": "Pnma", "property": "refractive index and optical absorption", "method": {"name": "r²SCAN by independent particles, moved to HSE06's gap, without excitons, local fields, phonons or spin–orbit coupling", "program": "dft", "known_error": "In our tests on 54 crystals with direct gaps over 1.2 eV, it missed the refractive index measured below the gap by 3% on average, while Abbe numbers were about a quarter too high, and absorption near the edge was often only half the measured."}, "notes": ["The onsets share the error of HSE06's gap. In our tests on 35 oxides of early transition metals to which it gave over 4 eV, HSE06's gap was always wider than the measured one, mostly an edge of absorption, by 1.0 eV on average.", "The remaining notes are on the crystal's structure and ground state.", "In a wide-gap oxide of Ti, V, Nb, Ta, Mo or W, the gap in r²SCAN is typically 0 to 15% below the measured edge of absorption, by our tests."], "caution": "Some of these results are doubtful; see the notes after them.", "structure": {"cell": {"a": 11.662, "b": 5.508, "c": 6.874}, "sites": [["Ta", "4c", 0.0589, 0.25, 0.161], ["As", "4c", 0.346, 0.25, 0.9723], ["O", "4a", 0, 0, 0], ["O", "4c", 0.2049, 0.25, 0.0183], ["O", "4c", 0.4142, 0.25, 0.1866], ["O", "8d", 0.1229, 0.0008, 0.3483]], "relaxed_in": "r²SCAN", "starting_structure": "a calculated one from the Materials Project"}, "values": {"refractive_index_at_long_wavelengths": 1.81, "electronic_permittivity": 3.28, "refractive_index_at_589_nm": 1.85, "refractive_index_at_589_nm_by_polarisation": {"along a": 1.81, "along b": 1.89, "along c": 1.84}, "birefringence_at_long_wavelengths": 0.067, "birefringence_at_589_nm": 0.078, "abbe_number": 31, "onset_of_direct_absorption_at_1_per_μm_eV": 4.79, "onset_above_band_gap_eV": 0.04, "onset_of_direct_absorption_at_10_per_μm_eV": 5.67, "direct_absorption_at_589_nm_per_μm": 0, "efficiency_of_an_ideal_solar_cell_0.5_μm_thick_by_direct_absorption_percent": 0.0}, "ground_state": {"method": "r²SCAN", "program": "dft", "energy_above_hull_meV_per_atom": 9, "magnetic_order": "none"}, "notes_on_the_results": {"notes": ["Every transition is moved up by 1.06 eV, which makes the least direct gap 4.76 eV, as in HSE06. That is also its band gap.", "The transition across r²SCAN's least direct gap, at Γ, is forbidden or nearly so: its Kane energy 2|p|²/m is under 0.01 eV. The first transition at that point whose mean Kane energy is 1 eV or more lies 0.83 eV higher.", "Some polarisation reaches 1 per μm at 4.78 eV, and at 5.53 eV all of them do, a spread of 0.75 eV. By axis, it is first reached at 5.49 eV along a, 4.78 eV along b and 5.53 eV along c.", "Up to 12 eV, the mean ε₂, smoothed, has peaks of 0.29 at 4.9 eV, 4.9 at 6.4 eV, 4.7 at 7.8 eV and 2.6 at 11.7 eV.", "Spin–orbit coupling, which is left out, narrows the least direct gap by 0.06 eV, and may move the onsets by as much.", "The remaining notes are on the crystal's structure and ground state.", "The crystal lies 9 meV per atom above another structure of this formula, one from our own calculations in space group Cmc2_1."]}, "run_times": {"this_property": ["HSE06 single point with band energies (28 atoms, 18 k-points, bands at 5 k-points): 60 s on 16 vCPUs (Intel Xeon).", "r²SCAN single point with independent-particle optics, 2 runs (28 atoms, 40 k-points): 39 s (1 k-point for the optics, 71 empty bands) and 15 min (111 empty bands) on 4 vCPUs (AMD EPYC).", "Together these used 80 vCPU-minutes."]}}